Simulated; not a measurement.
{"reaction": "Si(NMe2)3(OCH2CF3) → Si(NMe2)3 + OCH2CF3", "what": "Loss of OCH2CF3 from tris(dimethylamino)(2,2,2-trifluoroethoxy)silane as a radical, in the gas", "ligands": {"NMe2": "dimethylamido", "OCH2CF3": "2,2,2-trifluoroethoxo"}, "about": "Each species is calculated as one uncharged molecule in vacuum, in its lowest form found, whatever its form in a real solid, liquid or vapour. Molecules are chosen to fill series, and some have never been made.", "series": ["Loss of OCH2CF3 from M(NMe2)3(OCH2CF3) as a radical, in the gas", "Loss of X from Si(NMe2)3X as a radical, in the gas", "Loss of OCH2CF3 from Si(OCH2CF3)Z3 as a radical, in the gas"], "method": {"program": "The DFT code, in Gaussian basis sets, with all electrons and scalar relativity (X2C).", "structures": "Shapes, conformers and spins were searched with the learned potential OrbMol-v2. The lowest few of each spin were then relaxed in PBE0-D3(BJ), which also gave the harmonic vibrations. That used x2c-TZVPPall on C and H, and the energies' basis on other atoms.", "energies": "Single points on those structures, each with a search for lower electronic states, in x2c-TZVPPall (quadruple zeta from K on) with added diffuse functions, and with no counterpoise correction. Open shells are unrestricted, and so is a singlet where that lowers it. Each species has the spin that is lowest in ωB97M-V, which is the main method. ωB97M(2) is a double hybrid.", "CCSD(T)": "On restricted Hartree–Fock orbitals, in x2c-TZVPPall, plus MP2's change on going to x2c-QZVPPall with added diffuse functions. Hf to Hg instead have cc-pwCVTZ-PP and cc-pwCVQZ-PP, with core potentials. The valence is correlated, with any shells just under it, and the rest is frozen. It isn't extrapolated to a complete basis.", "thermal_terms": "An ideal gas at 1 bar, of rigid rotors with PBE0-D3(BJ)'s unscaled harmonic vibrations. The entropy of modes under about 100 cm⁻¹ is damped by Grimme's formula. Only one conformer counts, so entropies and free energies of floppy molecules are rough. All the methods share these terms, and the spin–orbit shift.", "charges_and_bond_orders": "Intrinsic charges and spin populations come from the DFT code's own form of intrinsic atomic orbitals, and bond orders are Wiberg–Mayer indices in similar orbitals.", "spin_orbit_coupling": "Only degenerate radicals' first-order lowering is counted, from their PBE0 orbitals, or for a free atom from the DFT code's built-in PBE atom."}, "check_against_measurements": "This reaction counts as unchecked, as the check had too few cases like it. On 36 measured main-group bond enthalpies (nearly all to H, halogens or alkyls, and none of them to Ga or In), ωB97M-V is off by a mean of 10 kJ/mol (3.1%), and passes the marks that were set beforehand.", "check_of_the_search": "Of 139 random reactions that were searched again, with 2.5 times the effort and other random starts, 0 of 263 species and 2 of 32 saddles came out over 4 kJ/mol lower. The largest fall in a barrier was 41 kJ/mol (13%). The reaction enthalpies moved by a mean of 0.1 kJ/mol (0.04%). That leaves out 1 whose repeat hadn't ended.", "products_less_reactants": {"enthalpy_at_298_K_kJ_per_mol": {"ωB97M-V": 525.5, "PBE0-D3(BJ)": 487.3, "r²SCAN-D4": 480.7, "ωB97M(2)": 524.1, "CCSD(T)": 527.2}, "agreement": "The 5 values agree on its sign. They span 47 kJ/mol, or 9% of ωB97M-V's.", "its_parts_kJ_per_mol": {"ωB97M-V electronic energy": 542.7, "spin–orbit shift": 0.0, "PBE0-D3(BJ) zero-point energy": -19.8, "heating to 298 K": 2.6}, "PBE0-D3(BJ)_entropy_at_298_K_J_per_mol_K": 219, "ωB97M-V_Gibbs_energy_at_1_bar_kJ_per_mol": {"298 K": 460, "500 K": 414, "700 K": 368}, "D3(BJ)_dispersion's_part_of_PBE0's_value_kJ_per_mol": 20.5}, "the_broken_bond_in_PBE0-D3(BJ)": {"ligand": "OCH2CF3", "distances_Å": {"Si–O": 1.663}, "bond_order": 0.69, "relaxed_force_constant_N_per_m": 404, "ligand's_intrinsic_charge_e": -0.49, "ligand's_Bader_charge_e": -0.85, "electronic_energy_to_part_the_unrelaxed_fragments_kJ_per_mol": 516, "their_relaxation_afterwards_kJ_per_mol": {"the rest": -7, "the ligand": -6}}, "ceilings_on_the_rate": {"method": "A rough ceiling, as no path was searched: the equilibrium constant, times the rate at which the two products would rejoin if every collision of hard spheres 5 Å across did so, and at most kT/h. A barrier to rejoining, a change of spin or the need to line up makes the real rate lower, perhaps by powers of ten. It's the forward rate alone, in the high-pressure limit, so a small molecule at a reactor's pressure can be far slower, and a surface far faster. The rates aren't checked against measurements, and an error of 10 kJ/mol changes one 8-fold at 300 °C. The methods share their entropies, whose error can be tenfold too, and isn't in the spread.", "200 °C": {"log10_of_the_rate_per_s": {"ωB97M-V": -36.7, "PBE0-D3(BJ)": -32.5, "r²SCAN-D4": -31.8, "ωB97M(2)": -36.6, "CCSD(T)": -36.9}, "spread_across_methods_in_powers_of_ten": 5.1, "in_ωB97M-V": {"set_by": "the products' parting", "ΔH_kJ_per_mol": 525, "log10_of_the_prefactor_of_exp(−ΔH/RT)_per_s": 21.2}}, "300 °C": {"log10_of_the_rate_per_s": {"ωB97M-V": -26.6, "PBE0-D3(BJ)": -23.1, "r²SCAN-D4": -22.5, "ωB97M(2)": -26.5, "CCSD(T)": -26.7}, "spread_across_methods_in_powers_of_ten": 4.2, "in_ωB97M-V": {"set_by": "the products' parting", "ΔH_kJ_per_mol": 524, "log10_of_the_prefactor_of_exp(−ΔH/RT)_per_s": 21.2}}, "400 °C": {"log10_of_the_rate_per_s": {"ωB97M-V": -19.5, "PBE0-D3(BJ)": -16.5, "r²SCAN-D4": -16.0, "ωB97M(2)": -19.4, "CCSD(T)": -19.6}, "spread_across_methods_in_powers_of_ten": 3.6, "in_ωB97M-V": {"set_by": "the products' parting", "ΔH_kJ_per_mol": 523, "log10_of_the_prefactor_of_exp(−ΔH/RT)_per_s": 21.2}}}, "species": [{"species": "Si(NMe2)3(OCH2CF3)", "name": "tris(dimethylamino)(2,2,2-trifluoroethoxy)silane", "formula": "C8H20F3N3OSi", "spin": "singlet", "starts_relaxed": {"by the learned potential": 40, "by DFT, until clearly higher": 2}, "in_PBE0-D3(BJ)": {"bonds_to_the_centre": [{"ligand": "NMe2", "count": 3, "distances_Å": {"Si–N": 1.71}, "bond_order": 0.83, "relaxed_force_constant_N_per_m": 430, "ligand's_intrinsic_charge_e": -0.36}, {"ligand": "OCH2CF3", "count": 1, "distances_Å": {"Si–O": 1.663}, "bond_order": 0.69, "relaxed_force_constant_N_per_m": 404, "ligand's_intrinsic_charge_e": -0.49}], "angles_degrees": {"N–Si–N": [106, 112, 115], "N–Si–O": [102, 107, 115]}, "centre's_charge_e": {"intrinsic": 1.56, "Bader": 3.18}, "dipole_moment_D": 2.64, "highest_filled_level_eV": -6.15, "orbital_gap_eV": 5.85, "zero_point_energy_kJ_per_mol": 783.0, "entropy_at_298_K_J_per_mol_K": 614, "strongest_harmonic_infrared_bands_[cm⁻¹,km/mol]": [[1029, 394], [1185, 502], [1335, 225], [2978, 261], [3023, 264]], "atoms_Å": "Si 0.000 0.000 0.000; C -2.688 -0.472 -0.278; N -1.489 -0.677 0.499; C -1.759 -1.134 1.838; H -3.252 -1.407 -0.384; H -3.356 0.264 0.191; H -2.441 -0.110 -1.276; H -0.834 -1.220 2.407; H -2.248 -2.117 1.831; H -2.425 -0.445 2.376; C 2.481 -0.247 1.178; N 1.219 -0.859 0.837; C 1.236 -2.293 0.981; H 2.756 -0.480 2.214; H 3.295 -0.598 0.530; H 2.416 0.836 1.082; H 1.466 -2.581 2.015; H 1.994 -2.760 0.336; H 0.264 -2.717 0.727; C 0.894 2.566 -0.641; N 0.143 1.684 0.216; C -0.249 2.283 1.465; H 0.312 3.464 -0.877; H 1.831 2.899 -0.170; H 1.140 2.068 -1.577; H 0.616 2.570 2.080; H -0.846 3.188 1.295; H -0.857 1.591 2.051; F 1.777 -2.505 -3.675; C 1.621 -1.353 -3.003; F 2.629 -1.259 -2.128; F 1.760 -0.352 -3.877; C 0.268 -1.334 -2.323; O 0.070 -0.135 -1.656; H 0.226 -2.212 -1.670; H -0.483 -1.462 -3.108"}}, {"species": "Si(NMe2)3", "name": "tris(dimethylamido)silicon", "formula": "C6H18N3Si", "spin": "doublet", "⟨S²⟩_in_ωB97M-V": 0.752, "starts_relaxed": {"by the learned potential": 32, "by DFT, until clearly higher": 1}, "in_PBE0-D3(BJ)": {"bonds_to_the_centre": [{"ligand": "NMe2", "count": 3, "distances_Å": {"Si–N": 1.728}, "bond_order": 0.89, "relaxed_force_constant_N_per_m": 370, "ligand's_intrinsic_charge_e": -0.33}], "angles_degrees": {"N–Si–N": [108, 110]}, "centre's_charge_e": {"intrinsic": 1.02, "Bader": 2.32}, "centre's_intrinsic_spin_population": 0.68, "dipole_moment_D": 0.96, "highest_filled_level_eV": -4.45, "orbital_gap_eV": 3.3, "zero_point_energy_kJ_per_mol": 650.1, "entropy_at_298_K_J_per_mol_K": 510, "strongest_harmonic_infrared_bands_[cm⁻¹,km/mol]": [[1016, 439], [1243, 182], [1325, 171], [2982, 630], [3016, 274]], "atoms_Å": "Si 0.000 0.000 0.000; C -2.294 -1.256 -1.024; N -1.234 -1.208 -0.052; C -1.082 -2.426 0.703; H -3.261 -1.434 -0.537; H -2.355 -0.309 -1.560; H -2.146 -2.060 -1.758; H -0.238 -2.343 1.391; H -0.901 -3.293 0.054; H -1.980 -2.638 1.297; C 0.064 0.941 -2.590; N -0.280 1.191 -1.214; C -0.769 2.521 -0.964; H -0.813 1.019 -3.247; H 0.477 -0.064 -2.700; H 0.816 1.653 -2.955; H -0.973 2.652 0.098; H -1.700 2.715 -1.516; H -0.042 3.284 -1.272; C 1.098 1.516 2.009; N -0.021 0.727 1.562; C -1.047 0.552 2.556; H 1.855 1.578 1.225; H 1.572 1.080 2.899; H 0.791 2.539 2.265; H -0.662 0.051 3.454; H -1.862 -0.047 2.151; H -1.459 1.520 2.874"}}, {"species": "OCH2CF3", "name": "2,2,2-trifluoroethoxyl radical", "formula": "C2H2F3O", "smiles": "[O]CC(F)(F)F", "spin": "doublet", "⟨S²⟩_in_ωB97M-V": 0.754}], "run_times": ["search over shapes, conformers and spins, with the learned potential OrbMol-v2, 3 runs (8 to 36 atoms): 25 to 285 s each on 4 vCPUs (AMD EPYC, Intel Xeon).", "PBE0-D3(BJ) relaxations and vibrations, in the DFT code, 2 runs (28 to 36 atoms): 95 to 383 s each on 16 vCPUs (AMD EPYC).", "single points in four functionals, with PBE0's charges and bond orders, in the DFT code, 2 runs (28 to 36 atoms): 55 to 243 s each on 16 vCPUs (AMD EPYC, Intel Xeon).", "PBE0-D3(BJ) relaxations and vibrations, in the DFT code (8 atoms): 200 s on 4 vCPUs (AMD EPYC).", "single points in four functionals, with PBE0's charges and bond orders, in the DFT code (8 atoms): 88 s on 4 vCPUs (AMD EPYC).", "CCSD(T) in a triple-zeta basis, and MP2 in a quadruple-zeta one, in the DFT code, 2 runs (28 to 36 atoms): 60 to 102 s each on one H200.", "CCSD(T) in a triple-zeta basis, and MP2 in a quadruple-zeta one, in the DFT code (8 atoms): 290 s on 8 vCPUs (AMD EPYC).", "PBE0-D3(BJ) single points of the two unrelaxed fragments, in the DFT code (28 atoms): 16 s on 8 vCPUs (AMD EPYC)."]}